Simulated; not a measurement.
{"formula": "BaSn2O2(OH)2", "space_group": "P2_1/m", "property": "point defect", "of": {"defect": "S on O's site", "site": ["O", "2e", 0.7942, 0.25, 0.7081]}, "method": {"name": "r²SCAN+rVV10 supercell at one k-point, searched from several starting structures in PBEsol, relaxed in VASP, given its energies by single points in our DFT code, corrected for its size, and set against HSE06's band edges", "program": "VASP 6.6.1 for the supercells' structures, with our DFT code for their energies, our DFT code for the band edges and the permittivity, and pydefect 0.10.1 for the correction", "known_error": "This sort of defect wasn't checked systematically, but donors' levels deeper than 0.1 eV were 0.4 eV from measured ones on average, and anion vacancies' 0.6 eV; formation energies were 0.5 eV off for Schottky and Frenkel pairs, nearly all in halides, and a like calculation of neutral oxygen vacancies was 0.8 eV off. All those tests but the oxygen vacancies' had VASP's energies for the supercells, and not our DFT code's. The cells weren't relaxed again in our DFT code, which would usually change the energies only slightly."}, "notes": ["Charges from +2 to −2 were calculated, in a supercell of 72 atoms whose images lie 10.3 Å apart. There, at one mean-value k-point, away from Γ, VASP relaxed 19 defect structures with PBEsol, and then, with r²SCAN+rVV10, the best at each charge that the defect held. A relaxation stops, often at its first step in the second functional, once it is predicted to gain under 4 meV more in the first or 8 meV in the second, and that gain is counted. One that runs out of steps may have up to 50 meV left. The size correction (after Kumagai and Oba) uses a static permittivity of 7.1 to 15.0 by axis. Of three sites it is on the one that is lowest at a charge of 0, by 0.23 and 0.24 eV in PBEsol. Its other charges were started only there, and on another site its levels may differ. Of the four sites that O has, only three were calculated.", "An electron that might trap itself beside it wasn't sought. Only the nearest neighbours are listed, so longer bonds may be left out. HSE06 often makes so wide a gap too narrow, by a few tenths of an eV or, in the widest, by over 2 eV, so levels may lie further from one edge or both than is given, and one just inside the true gap may be missed. The edges' error also passes into the formation energies of charged states, and of those with a shallow or localised carrier.", "The remaining notes are on the crystal's structure and ground state.", "The gap in r²SCAN+rVV10 is typically 20 to 30% too narrow, by our tests."], "caution": "Some of these results are doubtful; see the notes after them.", "values": {"host_band_gap_eV": 2.65, "stable_charges": [0], "further_charges_may_be_stable": true, "transition_levels": [], "formation_energy_with_fermi_level_at_valence_band_top_eV": {"0": 0.74}, "formation_energy_with_fermi_level_in_mid_gap_eV": 0.74, "growth_for_these_energies": {"chemical_potentials_from_elements_at_0_K_eV": {"S": -1.07, "O": -2.93}, "in_equilibrium_with": ["the phases into which the crystal would decompose, in its place", "elemental Sn", "solid BaSnO₃", "solid BaSn(OH)₆ from the Materials Project", "solid SnO₂ from the Materials Project", "solid BaSn₂S₃ from the Materials Project"]}}, "structure": {"cell": {"a": 7.181, "b": 5.731, "c": 7.514, "beta": 108.46}, "sites": [["Ba", "2e", 0.191, 0.25, 0.4351], ["Sn", "2e", 0.0873, 0.25, 0.8927], ["Sn", "2e", 0.6475, 0.25, 0.1425], ["O", "2e", 0.5289, 0.25, 0.3593], ["O", "2e", 0.7942, 0.25, 0.7081], ["O", "4f", 0.1466, 0.5013, 0.7247], ["H", "2e", 0.6348, 0.25, 0.4805], ["H", "2e", 0.7042, 0.25, 0.7808]], "relaxed_in": "r²SCAN+rVV10", "starting_structure": "a measured one from the Crystallography Open Database"}, "ground_state": {"method": "r²SCAN+rVV10", "program": "our DFT code", "energy_above_hull_meV_per_atom": 30, "magnetic_order": "none"}, "notes_on_the_results": {"notes": ["Aligned by the mean electrostatic potential, HSE06's valence-band top lies 0.28 eV below r²SCAN+rVV10's, and its conduction-band bottom 0.19 eV above r²SCAN+rVV10's, whose gap is 2.19 eV with the supercell's settings. These values leave out spin–orbit coupling, which hardly changes the ground state's gap. Unless it is said below, a deep level stays put while those edges move, so its depth changes by that edge's shift.", "The formation energies and levels are from single points in our DFT code with r²SCAN+rVV10, at the same k-point, on the structures that VASP relaxed: the perfect cell's and the defect's at charges of +2, +1 and 0, and also as the trapped hole distorts it. The elements' energies are our DFT code's too, as the chemical potentials are. The structures, the spins, the orbitals that decide which states count and the relaxation that follows a capture are VASP's. So are r²SCAN's own gap and band edges above.", "The charges' crossing (+2/0) lies 0.64 eV above the valence-band top.", "At a charge of 0, it has 2 H at 2.03 Å, where O had 2 H at 0.97 to 1.73 Å, and lies 0.8 Å off the site, and one H atom has moved 2.1 Å away from the defect's site. At a charge of +2, it has 2 H at 2.19 to 2.50 Å and 1 Sn at 2.39 Å, where O had 2 H at 0.97 to 1.73 Å, and lies 1.5 Å off the site, and one H atom has moved 2.2 Å away from the defect's site. At a charge of +1 the defect has the localised hole. 37% of its orbital is on one Sn, with 20% on one S and 11% on one O nearby. The Sn's 3 bonds to O, of 2.09 to 2.12 Å, shorten by between 0.02 and 0.07 Å. Of the atoms that hold it, one S and one Sn close from 3.37 to 2.81 Å.", "By these energies the crystal can't form from H₂ and O₂ at 1000 K and 1 bar (−0.71 eV for H and −1.10 eV for O), so, of the growths that its competing phases allow, the one that needs the least of those gases is taken, whether or not it is the best. These energies put the crystal 30 meV per atom above its competing phases of other formulas, which is within the functional's error, so it is taken as level with them, which narrows the chemical potentials' range or fixes them.", "The following capture's numbers are only for information, and aren't settled, since the energy of one of its two charges isn't. At a charge of +1 the defect can capture an electron from the conduction-band bottom, which frees 1.82 eV. The atoms then move, by 4.7 amu^½ Å in mass-weighted distance, and give 0.79 eV to phonons, so the emission peaks at 1.03 eV. Of that relaxation, 0.20 eV is the correction for the cell's size, mostly for the ions' polarisation beyond it. The motion and its forces are only those within the cell. By the forces that set off that motion, the phonons' mean energy is 51 meV, and so the Huang–Rhys factor is 15. That makes the band 0.47 eV wide at half its height in the cold, and 0.54 eV at 300 K. The two states' parabolas cross 0.34 eV up, which is the classical barrier to capture without light. Any error in HSE06's gap passes into these energies.", "At a charge of +1 no opposite charge draws the hole, and the perfect crystal may trap one about as deeply, as it did in about half of our other such cases. So that charge's energy and levels aren't settled. Whether a charge more positive than 0 is stable isn't known, since that turns on an energy that this method can't give.", "These numbers aren't settled, and are only for information. With the Fermi level at the valence-band top, the formation energy came out at −0.55 eV at a charge of +2 and −0.09 eV at +1. A localised carrier's energy is from an orbital of the distorted cell without it, and moves with its band edge from r²SCAN to HSE06. Counted from the valence-band top, the runs put the level (+2/+1) at 0.46 eV and the level (+1/0) at 0.83 eV.", "The supercell's shape and volume were held, and the strain around this S reaches its images, so the formation energies may be too high or too low.", "The remaining notes are on the crystal's structure and ground state.", "The crystal's relaxation began in space group P2_1 with 18 atoms in the primitive cell, and ended within 0.03 Å of the higher symmetry of space group P2_1/m."]}, "run_times": {"this_property": ["Our DFT code, r²SCAN single point (18 atoms, 36 k-points): 29 s on 4 vCPUs (AMD EPYC).", "Our DFT code, r²SCAN single point (18 atoms, 150 k-points): 12 s on 16 vCPUs (AMD EPYC).", "Our DFT code, r²SCAN single point with band energies, 2 runs (18 atoms, 36 k-points): 11 s (bands at 47 k-points) and 18 s (bands at 93 k-points) on 16 vCPUs (AMD EPYC).", "Our DFT code, r²SCAN single point with band energies (18 atoms, 36 k-points, bands at 27 k-points): 45 s on 4 vCPUs (AMD EPYC).", "Our DFT code, HSE06 single point with band energies (18 atoms, 36 k-points, bands at 2 k-points): 88 s on 16 vCPUs (AMD EPYC).", "Our DFT code, r²SCAN single point with band energies (18 atoms, 64 k-points, bands at 4 k-points): 38 s on 4 vCPUs (Intel Xeon).", "Our DFT code, r²SCAN DFPT Γ-point phonons, permittivity and Born charges with their ground state (18 atoms, 60 k-points, further k-points of its own for the field's response): 46 s on 16 vCPUs (AMD EPYC).", "pydefect, finite-size charge corrections, 28 runs: 2 to 7 s each on 4 vCPUs (AMD EPYC), summing to 1.7 min.", "Our DFT code, r²SCAN+rVV10 single point, 5 runs (72 atoms, 1 k-point): from 40 s (charged cell) to 98 s (spin-polarised, charged cell) on 4 vCPUs (Intel Xeon), summing to 5.3 min.", "Our DFT code, r²SCAN+rVV10 single point with band energies, 2 runs (18 atoms, 64 k-points): 72 s (bands at 4 k-points) and 2.1 min (bands at 14 k-points) on 4 vCPUs (Intel Xeon).", "Its runs, timed or not, include those on the perfect crystal, and any on an element, but not those behind its hull of competing phases."]}}